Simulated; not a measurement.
{"film": "amorphous InGaZnO₄ of low density (4.75 g/cm³)", "defect": "an oxygen vacancy", "method": "Plane-wave PAW DFT in VASP 6.6.1, with the potentials In_d, Ga_d_GW, Zn, O and H, at 450 eV, in a periodic amorphous cell of about 72 metal atoms, made self-consistent at the one k-point (¼, ¼, ¼). Each run begins with a rough one in PBEsol, which in a charged cell gives a BRMIX warning, as it starts from neutral atoms. Every run is a single point at a structure that r²SCAN relaxed in our DFT code, in a cell that a learned potential had quenched. A defect's structure is a minimum from a search about one site. It needn't be the lowest there, nor its charge the stable one. The cell has one defect for about 100 O, and a uniform background cancels any charge. Its O are matched to the perfect film's by the least movement, which also names any vacant site, and a distance from the defect is from the nearest of that site and its H. r²SCAN and LAK are meta-GGAs, and HSE06 is a screened hybrid. A hyperfine coupling, as ESR or ENDOR sees it, is between the cell's one unpaired electron and a nucleus, with the atoms at rest, scalar relativity and no spin–orbit coupling. It has an isotropic (Fermi contact) part and a dipolar one, and its principal values include both. The core's polarisation is included for O, and left out for the metals. The nuclear g-factors are 5.586 for ¹H, −0.758 for ¹⁷O, 1.231 for ¹¹⁵In, 1.344 for ⁶⁹Ga and 0.350 for ⁶⁷Zn, from PySCF's table. An atom's spin is that within its own sphere, so the atoms' spins add up to less than one, and H's small sphere holds only about 37% of a neutral H atom's. The spread is the share of the atoms over which the spin lies, by the participation ratio of their spins' sizes. The pattern's standard deviation is that in field of all the ESR lines together, resolved splittings included, from the couplings of all the cell's In, Ga and H, taken as those isotopes, over all directions, at a g of 2 and in a much greater field. It isn't one line's width, and where one nucleus gives most of it, ESR may see separate lines. In, Ga and Zn count as bonded to O within 2.65, 2.35 and 2.5 Å, and to H within 2.45, 2.2 and 2.25, and H to O within 1.3.", "film's_making": "The film is modelled by 8 cubic, periodic and stoichiometric cells of 168 atoms, with no surface and no hydrogen of their own. A learned potential cooled each from a melt, at 10 K/ps from 1,900 to 700 K, in a swollen box that it then released, which left it less dense, with wider voids. r²SCAN relaxed the cells to zero pressure, though a cube keeps a shear stress of about 1 GPa, and aged them: it put a vacancy (neutral, and +2) or a proton at each O, or a hydride beside each metal atom, relaxed, undid that and relaxed again, and kept any form that was over 0.04 eV lower with no O–O or metal–metal bond. A wider search can still find lower ones. A sputtered or ALD film isn't made so, and its structure may differ.", "known_errors": "Such a form is almost never the stable one, and many sites have none. Of about 2,100, 99% lay over the mean of the two neighbouring charges in HSE06, and a neutral H atom by 1.7 to 3.2 eV. In eight small radicals in r²SCAN, each element's largest principal values were on average within 3% of those of PySCF with all electrons. In another, whose spin lies in a p orbital of O, r²SCAN's isotropic part there was 50% too large, and HSE06's 4%. At a Zn with spin in its d shell, the core's term that is left out can exceed the isotropic coupling. In six defects' cells in r²SCAN, four k-points moved the largest isotropic coupling by at most 3%, though in three the gap closed, so a larger cell, which wasn't tried, might not hold the electron so. LAK's and HSE06's values are at r²SCAN's structure, and would differ at their own. No second code has repeated a film.", "lab_check": "Against the largest principal values at ten nuclei, of interstitial Zn in ZnSe, H in CaF₂, muonium in MgO and the radicals ZnH, GaO and InO, HSE06's median miss was 5%, with eight within 30%, which passes our bars of 15% and three quarters. r²SCAN's was 5%, and LAK's 6%. But the only Ga and In among them, in GaO and InO, were 46 and 68% too small in HSE06, 30 and 44% in r²SCAN, and 10 and 12% in LAK. We found no measured coupling of a vacancy, or in a film.", "series": "Hyperfine couplings: oxygen vacancies in amorphous InGaZnO₄ of low density (4.75 g/cm³)", "cell": {"name": "cell 1, site 143", "atoms_with_no_defect": "In24 Ga24 Zn24 O96", "side_Å": 13.92, "film's_density_g/cm³": 4.75}, "charge": "+1", "metals_about_the_vacant_site_in_the_perfect_film": "In3", "atoms_within_4_Å_of_the_defect_or_described_below,_by_their_numbers_in_this_cell,_xyz_in_Å": "the vacant site: 0.00 0.00 0.00; In 22: -1.03 1.26 1.46; In 14: -0.27 0.93 -2.09; O 161: -2.04 -0.49 1.24; O 98: -1.76 -0.95 -1.96; O 132: 1.34 2.19 -1.54; In 19: -2.23 -2.01 -0.12; Zn 62: 2.74 1.54 -0.46; O 137: 0.48 -0.60 -3.29; O 82: -2.18 2.57 0.28; O 124: 0.37 2.86 1.86; O 72: -0.91 -3.39 -1.02; O 123: 3.09 1.57 1.40; In 7: -0.43 -2.42 -2.82; O 121: -1.57 2.53 -2.48; O 101: 3.21 -1.78 -1.40; In 18: -3.65 -1.16 -2.82", "electrons": "one more than O²⁻, OH⁻, H⁻ and H₂ need", "spin's_spread": {"r²SCAN": 0.077, "LAK": 0.074, "HSE06": 0.062}, "atom_with_the_most_spin_in_its_sphere": {"r²SCAN": "In 14", "LAK": "In 14", "HSE06": "In 14"}, "nuclei,_which_are_any_H_and_the_atoms_with_the_most_spin_or_contact_density": [{"nucleus": "¹¹⁵In of atom 14", "neighbours": "O at 2.09, 2.10, 2.12 and 2.40 Å; nearest metal Ga at 3.17 Å", "from_the_defect_Å": 2.31, "in_the_perfect_film": "O at 2.10, 2.11, 2.11, 2.12 and 2.52 Å; nearest metal Ga at 3.20 Å", "moved_from_there_Å": 0.2, "spin_in_s,_p_and_d": {"r²SCAN": "0.064 0.029 0.007", "LAK": "0.064 0.031 0.006", "HSE06": "0.076 0.031 0.008"}, "isotropic_coupling_MHz": {"r²SCAN": 1983, "LAK": 1844, "HSE06": 2168}, "principal_values_MHz": {"r²SCAN": [1945, 1950, 2053], "LAK": [1802, 1808, 1922], "HSE06": [2125, 2130, 2249]}}, {"nucleus": "¹¹⁵In of atom 22", "neighbours": "O at 2.03, 2.10, 2.11 and 2.17 Å; nearest metal Zn at 2.95 Å", "from_the_defect_Å": 2.18, "in_the_perfect_film": "O at 2.04, 2.14, 2.14, 2.14 and 2.21 Å; nearest metal Zn at 2.99 Å", "moved_from_there_Å": 0.18, "spin_in_s,_p_and_d": {"r²SCAN": "0.050 0.029 0.006", "LAK": "0.051 0.031 0.005", "HSE06": "0.056 0.029 0.007"}, "isotropic_coupling_MHz": {"r²SCAN": 1531, "LAK": 1472, "HSE06": 1588}, "principal_values_MHz": {"r²SCAN": [1498, 1499, 1597], "LAK": [1435, 1436, 1544], "HSE06": [1553, 1554, 1658]}}, {"nucleus": "¹⁷O of atom 161", "neighbours_(and_how_many_O_each_metal_has)": "Zn at 1.90 Å (4 O), In at 2.03 Å (4 O), In at 2.05 Å (5 O)", "from_the_defect_Å": 2.44, "in_the_perfect_film": "Zn at 1.84 Å (4 O), In at 2.04 Å (5 O), In at 2.05 Å (5 O)", "moved_from_there_Å": 0.44, "spin_in_s,_p_and_d": {"r²SCAN": "0.008 0.038 0.000", "LAK": "0.009 0.044 0.000", "HSE06": "0.009 0.037 0.000"}, "isotropic_coupling_MHz": {"r²SCAN": -77.6, "LAK": -78.9, "HSE06": -82.2}, "principal_values_MHz": {"r²SCAN": [-69.3, -70.3, -93.2], "LAK": [-70.6, -71.5, -94.7], "HSE06": [-73.6, -74.7, -98.4]}}, {"nucleus": "¹⁷O of atom 132", "neighbours_(and_how_many_O_each_metal_has)": "Zn at 1.88 Å (3 O), Zn at 1.94 Å (4 O), In at 2.12 Å (4 O)", "from_the_defect_Å": 2.99, "in_the_perfect_film": "Zn at 1.86 Å (3 O), Zn at 1.90 Å (4 O), In at 2.12 Å (5 O)", "moved_from_there_Å": 0.06, "spin_in_s,_p_and_d": {"r²SCAN": "0.008 0.035 0.000", "LAK": "0.008 0.040 0.000", "HSE06": "0.009 0.035 0.000"}, "isotropic_coupling_MHz": {"r²SCAN": -75.7, "LAK": -75.7, "HSE06": -81.0}, "principal_values_MHz": {"r²SCAN": [-68.7, -68.8, -89.6], "LAK": [-68.6, -68.6, -89.9], "HSE06": [-73.4, -73.5, -96.1]}}, {"nucleus": "¹¹⁵In of atom 18", "neighbours": "O at 2.04, 2.09, 2.13, 2.19 and 2.22 Å; nearest metal Ga at 2.95 Å", "from_the_defect_Å": 4.76, "in_the_perfect_film": "O at 2.05, 2.08, 2.12, 2.15 and 2.21 Å; nearest metal Ga at 2.91 Å", "moved_from_there_Å": 0.38, "spin_in_s,_p_and_d": {"r²SCAN": "0.007 0.002 0.000", "LAK": "0.006 0.002 0.000", "HSE06": "0.007 0.002 0.000"}, "isotropic_coupling_MHz": {"r²SCAN": 205, "LAK": 176, "HSE06": 196}, "principal_values_MHz": {"r²SCAN": [203, 203, 210], "LAK": [173, 173, 181], "HSE06": [193, 193, 201]}}, {"nucleus": "¹¹⁵In of atom 19", "neighbours": "O at 2.05, 2.05, 2.11, 2.17 and 2.38 Å; nearest metal In at 3.16 Å", "from_the_defect_Å": 3.01, "in_the_perfect_film": "O at 2.05, 2.13, 2.14, 2.17 and 2.26 Å; nearest metal In at 3.20 Å", "moved_from_there_Å": 0.92, "spin_in_s,_p_and_d": {"r²SCAN": "0.008 0.000 0.000", "LAK": "0.007 -0.001 0.000", "HSE06": "0.009 0.000 0.000"}, "isotropic_coupling_MHz": {"r²SCAN": 249, "LAK": 201, "HSE06": 243}, "principal_values_MHz": {"r²SCAN": [248, 248, 250], "LAK": [201, 201, 203], "HSE06": [242, 243, 245]}}], "ESR_pattern's_standard_deviation_mT": {"whole": {"r²SCAN": 259.7, "LAK": 244.0, "HSE06": 278.0}, "without_the_nucleus_that_adds_most": {"r²SCAN": 161.4, "LAK": 154.0, "HSE06": 166.7}}, "run_times": ["r²SCAN single point with spin, and hyperfine couplings, in VASP (167 atoms): 3,014 s on 16 vCPUs (AMD EPYC).", "LAK single point with spin, and hyperfine couplings, in VASP (167 atoms): 3,081 s on 16 vCPUs (AMD EPYC).", "HSE06 single point with spin, and hyperfine couplings, in VASP (167 atoms): 6,409 s on 32 vCPUs (Intel Xeon)."]}